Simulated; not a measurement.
{"formula": "Ba5Pd3", "space_group": "C2/m", "property": "electric field gradients and quadrupole couplings", "method": {"name": "r²SCAN", "program": "our DFT code", "known_error": "In our tests on 74 crystals, 83 quadrupole couplings of various elements lay typically 10% from the measured ones, and within 25% four times in five, though small ones can be far off."}, "notes": ["The gradients are for atoms at rest. Vzz is the tensor's principal value of largest size. A coupling is the size of eQVzz/h, for the isotope's tabulated quadrupole moment Q (Stone, IAEA, INDC(NDS)-0833, 2021). A site's number counts its element's sites in the structure's order."], "caution": "Some of these results are doubtful; see the notes after them.", "values": {"sites": {"Ba1": {"Vzz_1e21_V_per_m2": -2.58, "asymmetry": 0.55, "Vzz_axis": "at 49° to its shortest bond (to Pd)", "isotope": "137Ba", "quadrupole_coupling_size_MHz": 14.7, "highest_NQR_line_MHz": 7.71}, "Ba2": {"Vzz_1e21_V_per_m2": -5.25, "asymmetry": 0.26, "Vzz_axis": "towards a neighbouring Pd", "isotope": "137Ba", "quadrupole_coupling_size_MHz": 29.9, "highest_NQR_line_MHz": 15.1}, "Ba3": {"Vzz_1e21_V_per_m2": -6.07, "asymmetry": 0.47, "Vzz_axis": "at 32° to its shortest bond (to Pd)", "isotope": "137Ba", "quadrupole_coupling_size_MHz": 34.6, "highest_NQR_line_MHz": 17.9}, "Pd1": {"Vzz_1e21_V_per_m2": -3.44, "asymmetry": 0.71, "isotope": "105Pd", "quadrupole_coupling_size_MHz": 54.9, "highest_NQR_line_MHz": 15.3}, "Pd2": {"Vzz_1e21_V_per_m2": 2.34, "asymmetry": 0.69, "isotope": "105Pd", "quadrupole_coupling_size_MHz": 37.3, "highest_NQR_line_MHz": 10.4}, "Pd3": {"Vzz_1e21_V_per_m2": 2.88, "asymmetry": 0.46, "isotope": "105Pd", "quadrupole_coupling_size_MHz": 46.0, "highest_NQR_line_MHz": 13.3}}}, "structure": {"cell": {"a": 7.629, "b": 18.372, "c": 8.61, "beta": 102.37}, "sites": [["Ba", "4i", 0.2428, 0, 0.464], ["Ba", "8j", 0.1941, 0.3042, 0.7031], ["Ba", "8j", 0.2366, 0.109, 0.8785], ["Pd", "4g", 0, 0.2493, 0], ["Pd", "4h", 0, 0.1516, 0.5], ["Pd", "4i", 0.4593, 0, 0.1912]], "relaxed_in": "r²SCAN", "starting_structure": "a calculated one from the Alexandria database"}, "ground_state": {"method": "r²SCAN", "program": "our DFT code", "energy_above_hull_meV_per_atom": 48, "magnetic_order": "none"}, "notes_on_the_results": {"notes": ["The gradient at Pd1, Pd2 and Pd3 is what is left of large parts that cancel. In our repeats of gradients over 0.3 × 10²¹ V/m² that passed our other checks, our DFT code's and VASP's sizes differed by over a quarter at 3 of 36 sites of Pd and 12 of 55 of Pt.", "At Pd1, Pd2 and Pd3, a coarser mesh of k-points may change the gradient by up to a quarter, or by 0.04 × 10²¹ V/m² where it is small."]}, "run_times": {"this_property": ["Our DFT code, r²SCAN single point with electric field gradients, 2 runs (16 atoms): 24 s (160 k-points) and 37 s (320 k-points) on 16 vCPUs (AMD EPYC)."]}}